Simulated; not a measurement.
{"fragment": "Si2H6", "formula": "Si2H6", "covered_by": "CH3CH(CH3)O*, 6 in the cell, or 4.4 a nm²", "face": "C54-TiSi₂(111)", "about": "Part of a network of reactions for the thermal atomic layer deposition of TiSi2 on itself. The slab was cut from the crystal at rev-vdW-DF2's lattice (a = 4.805, b = 8.267, c = 8.541 Å), and is 6.9 Å thick, with its lowest 42% of atoms held and Si outermost. In rev-vdW-DF2 it had the lowest surface energy of 26 endings of 9 low-index faces that aren't polar, each in its smallest cell, at chemical potentials midway between those of the film's equilibria with its two neighbouring solids. In rev-vdW-DF2's tests of this slab with Cl, CO and an adatom, a finer k-mesh than the energies' moved an energy of adsorption by up to 0.01 eV (1.1%), a wider cell (where the site was the same) by 0.006 eV (0.5%), and more held layers by 0.04 eV (3.5%), where the percentages are of those energies' mean size. The film is taken to be this form of the crystal, though it may grow in another, or be amorphous.", "method": "Plane-wave PAW DFT in our DFT code. rev-vdW-DF2 made the structures and vibrations, from starts that learned potentials proposed, and r²SCAN+rVV10, optB88-vdW and RPBE are single points on those structures. optB88-vdW is close kin to rev-vdW-DF2, so their agreement shows little. RPBE has no dispersion, so it binds large fragments too weakly, to the slab and to each other. A star marks what is adsorbed. Energies are electronic, with no zero-point energy unless they say so. PET-MAD ran with D3 dispersion. The slab is Ti24Si48, with its lowest 30 atoms held, in a cell of 1.36 nm² by 27.5 Å, with a dipole correction. Its k-mesh is 2×2 shifted for structures and 3×3 for energies, which are extrapolated from a Gaussian smearing of 0.2 eV. Each energy had a search for lower electronic states. rev-vdW-DF2's also tested for a magnet, and the other methods have spin only where it found one. In a bond or a structure the slab's atoms are marked (s) and the layer's (l), and z is from the slab's highest atom under the layer alone. Atoms count as bonded within 1.22 times the sum of their covalent radii plus 0.1 Å, and hollows of different stacking aren't told apart. Wavenumbers are with the slab held still, so by the reduced mass the stretch of a bond to one of its atoms is too low, by up to about half where that atom is much the lighter. The layer is held still too, so the stretch of a heavy atom's bond to one of its light atoms can be several times too low. The layer's copies are spectators, and whatever the equation names is added to them. Every structure has that same count, which stay whole on the slab but are arranged anew, and its energy is taken against the layer alone, as its own search arranged it, which needn't be the lowest way. What is added can squeeze the spectators into the rest of a small cell, which can cost more than on a wide face at this coverage. Only a metal atom that is added, bare or in a complex, may bond to spectators, and not if one of its ligands is their like. Any other bond to one counts as another species, and so as another step. Whether such a layer would form, or last at a process's temperature, isn't tested here.", "the_layer_alone_in_rev-vdW-DF2": {"copies_by_their_bonds": {"O to 1 Si": 3, "O to 1 Si and 1 Ti": 3}, "it_rebuilds_the_face": "It moves atoms of the slab by up to about 1.1 Å."}, "known_errors": ["Against 9 binding energies of H, O and small molecules on Ru, Rh and Ir, derived from measurements, the mean absolute error was 0.33 eV (29% of the mean size) in rev-vdW-DF2, 0.49 (43%) in r²SCAN+rVV10, 0.33 (29%) in optB88-vdW and 0.29 (25%) in RPBE. In rev-vdW-DF2, all of them were too strong. RPBE's error is mostly that of NH₃ and two alkanes, which it binds too weakly or not at all. In rev-vdW-DF2, 7 differences between them of over 0.2 eV (0.61 on average) were 25% off, and 100% had the right sign. So rev-vdW-DF2 missed our pass mark (0.2 eV and 25%, with differences under 50% off and 85% right in sign). Trends between faces are barely tested. No measured case had a halogen, a precursor or a large ligand, or was on Mo or a compound.", "That check is of clean faces. Among spectators only two values were checked, water's binding among O on Ru and CO's barrier to burning among O on Rh (with 0.44 of a layer, against the measured 0.5), and the mean absolute error was 0.18 eV (20% of the mean size) in rev-vdW-DF2, 0.33 (37%) in r²SCAN+rVV10, 0.18 (21%) in optB88-vdW and 0.27 (30%) in RPBE. These are too few for a pass.", "A lower arrangement may exist. A fragment that is no step's reactant has seldom had such a start.", "Of 161 random states and tops on covered faces, a search twice as long from another seed found one lower by over 0.1 eV for 29 (18%), by 1.12 eV at most, and only a higher one for 25. It found one for 1 of the 2 that had none.", "In 14 random cases with no spin in the narrower cells, VASP's r²SCAN+rVV10 gave the saddles' heights over their two ends within 0.008 eV of this program's on average (1.0% of their mean size), and 0.04 eV at worst."], "search": "The learned potential PET-MAD relaxed 56 starts, and then 80 changes to the lowest. The starts brought the free molecule down onto the layer or into a hole in it, or took its poses from the clean face, so a lower form may lie behind a barrier. Some were set aside, as one of the slab's atoms left its site (9 starts); it broke up (3 starts). Another learned potential relaxed the lowest again. DFT relaxed 6 of the proposed structures.", "reaction": "Si2H6(g) → Si2H6*", "its_energy_eV": {"covered": {"rev-vdW-DF2": -0.24, "r²SCAN+rVV10": -0.23, "optB88-vdW": -0.35, "RPBE": 0.14, "range": "0.49 eV, 204% of their mean size (0.12 eV without RPBE)", "signs": "differ, but only by RPBE's"}, "clean": {"rev-vdW-DF2": -0.58, "r²SCAN+rVV10": -0.6, "optB88-vdW": -0.52, "RPBE": 0.21}}, "rise_from_the_clean_face_eV": {"rev-vdW-DF2": 0.34, "r²SCAN+rVV10": 0.37, "optB88-vdW": 0.17, "RPBE": -0.07, "range": "0.44 eV, 185% of their mean size (0.20 eV without RPBE)", "signs": "differ, but only by RPBE's"}, "in_rev-vdW-DF2": {"bonded": "it lies clear of the slab", "bonded_on_the_clean_face": "Si to 1 Si and 1 Ti; H to 1 Si and 1 Ti", "bonds_to_the_slab_Å": "none, and the nearest contact is 5.68 Å", "own_bonds_Å": {"Si1–H2": 1.49, "Si1–H3": 1.49, "Si1–H4": 1.49, "Si1–Si5": 2.35, "Si5–H6": 1.49, "Si5–H7": 1.49, "Si5–H8": 1.49}, "bader_charge_e": 0.01, "bader_charges_e": {"Si1": 1.94, "H2": -0.65, "H3": -0.64, "H4": -0.65, "Si5": 1.94, "H6": -0.65, "H7": -0.65, "H8": -0.65}, "work_function_eV": {"the_layer_alone": 3.22, "with_it": 3.22}, "wavenumbers_cm-1": "30 30 43 50 66 111 168 360 368 417 607 610 813 888 909 913 924 926 2143 2148 2156 2157 2163 2168", "to_the_nearest_spectators_Å": ["H7–H(l) 2.54", "H3–H(l) 2.54", "H3–H(l) 2.79"], "structure_Å": "Si1 0.00 0.00 6.05; H2 -0.13 0.79 7.31; H3 -0.04 0.95 4.90; H4 1.33 -0.68 6.05; Si5 -1.73 -1.57 5.91; H6 -1.80 -2.37 7.17; H7 -1.51 -2.52 4.77; H8 -3.05 -0.89 5.71; H(l) 0.29 -3.38 3.21; H(l) -1.28 2.69 3.53; H(l) 2.11 2.02 3.47"}, "notes": ["Si2H6* is bound differently on the clean face (Si to 1 Si and 1 Ti; H to 1 Si and 1 Ti), so the two faces' values are of unlike states."], "doubts": ["Some of these results are doubtful; see the notes after them."], "notes_on_the_results": {"doubts": ["Si2H6*, with the layer, moves an atom of the slab by about 1.09 Å, so it doesn't simply lie on the face as that was cut.", "In rev-vdW-DF2 2 of 6 starts of Si2H6* didn't stay as they were. The lowest of those became SiH2SiH2* + 2 H*, 0.62 eV above the given state, which may be short-lived.", "In rev-vdW-DF2 2 of 5 starts of Si2H6* on the clean face didn't stay as they were. The lowest of those became SiH3SiH2* + H*, 0.02 eV below the given state, which may be short-lived."]}, "run_times": ["a search for a fragment's layers with the learned potential PET-MAD (204 atoms): 7,792 s on 16 vCPUs (AMD EPYC).", "anneals by molecular dynamics, and relaxations with a learned potential, and not DFT (138 atoms): 134 s on one shared H100.", "relaxations with a learned potential, and not DFT, 2 runs (138 to 146 atoms): 3 s each on one shared H100.", "rev-vdW-DF2 relaxation of a slab in our DFT code, 11 runs (138 to 146 atoms): 222 to 636 s each on 16 vCPUs (AMD EPYC, Intel Xeon).", "rev-vdW-DF2 single point on a slab in our DFT code, with a search for lower electronic states, 7 runs (138 to 146 atoms): 34 to 1,030 s each on 16 vCPUs (AMD EPYC, Intel Xeon).", "a search for a fragment's poses with the learned potential PET-MAD (80 atoms): 400 s on 16 vCPUs (AMD EPYC).", "a search for a fragment's poses among spectators with the learned potential PET-MAD (146 atoms): 2,136 s on 16 vCPUs (AMD EPYC).", "r²SCAN+rVV10 single point on a slab in our DFT code, with a search for lower electronic states, 4 runs (138 to 146 atoms): 167 to 206 s each on 16 vCPUs (AMD EPYC, Intel Xeon).", "optB88-vdW single point on a slab in our DFT code, with a search for lower electronic states, 4 runs (138 to 146 atoms): 52 to 116 s each on 16 vCPUs (AMD EPYC, Intel Xeon).", "RPBE single point on a slab in our DFT code, with a search for lower electronic states, 4 runs (138 to 146 atoms): 62 to 91 s each on 16 vCPUs (Intel Xeon).", "rev-vdW-DF2 force constants of an adsorbate by finite differences in our DFT code, 2 runs (146 atoms): 658 to 836 s each on 16 vCPUs (Intel Xeon).", "rev-vdW-DF2 relaxation with a molecule's height held in our DFT code, with the learned potential PET-MAD choosing the steps, 2 runs (146 atoms): 164 to 300 s each on 16 vCPUs (AMD EPYC, Intel Xeon)."]}